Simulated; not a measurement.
{"formula": "LaPd5Ga2", "space_group": "Immm", "property": "Bader charges", "method": {"name": "r²SCAN, with Bader's analysis of the density", "program": "our DFT code", "known_error": "In our tests on over 100 crystals, our DFT code's and VASP's mean charges of an element differed by 0.01 e in the median, and by about 0.3 e at most, in perchlorates, where our DFT code's match a calculation with all the electrons."}, "notes": ["Sites are numbered by element in the order of the structure's list, and are given only where an element's atoms differ by 0.05 e or more.", "A Bader charge is not an oxidation state: in a salt it's usually smaller, and in an alloy it also counts how the atoms share the space.", "Our own script averages the atoms' charges, and gives any maximum of the density on a bond between two like atoms of a non-metal or metalloid to those atoms.", "Electrons between the atoms, as in an electride, count as an atom's unless the density has a maximum there."], "values": {"mean_charges_e": {"La": 1.63, "Pd": -0.49, "Ga": 0.42}, "charges_of_unlike_sites_e": {"Pd1": -0.38, "Pd2": -0.52}, "mean_basin_volumes_Å3": {"La": 21.8, "Pd": 18.7, "Ga": 13.2}}, "structure": {"cell": {"a": 3.969, "b": 7.081, "c": 10.065}, "sites": [["La", "2a", 0, 0, 0], ["Pd", "2d", 0.5, 0, 0.5], ["Pd", "8l", 0, 0.1955, 0.3562], ["Ga", "4j", 0.5, 0, 0.2589]], "relaxed_in": "r²SCAN", "starting_structure": "a calculated one from the Alexandria database"}, "ground_state": {"method": "r²SCAN", "program": "our DFT code", "energy_above_hull_meV_per_atom": 67, "magnetic_order": "none"}, "run_times": {"this_property": ["Our DFT code, r²SCAN single point with Bader charges (8 atoms, 640 k-points): 40 s on 4 vCPUs (AMD EPYC)."]}}